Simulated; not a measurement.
{"formula": "K2CoF4", "space_group": "C2/m", "property": "infrared spectrum", "method": {"name": "r²SCAN+U (U = 2.3 eV on Co), from the harmonic vibrations at Γ and the Born charges, with those charges from Berry phases, and with the electronic permittivity in HSE06", "program": "dft", "known_error": "In our tests of r²SCAN on 200 measured infrared and Raman lines of 41 crystals, half of the frequencies were within 1.6% and nine in ten within 7%, soft ones worst, but no intensity was compared with a measurement; none of those tests was on a magnet."}, "notes": ["In our tests HSE06's electronic permittivity was 5% below the measured one in MnO, and 7 to 25% below PBEsol+U's in four oxides.", "By symmetry, the optical modes are 4Ag + 2Bg, seen in Raman spectra alone; and 5Au + 7Bu, seen in infrared spectra alone.", "Only a few kinds of bond are examined in naming a mode's motion, so it may also stretch others.", "The lines are at their harmonic, transverse frequencies. Stability away from Γ wasn't calculated. Intensities are areas, averaged over directions and for a mole of the formula as it's written. A relative one has the largest as 100, and is null where symmetry forbids the line. Brackets give the direction of the field that is absorbed. Only the main shares of the kinetic energy are given.", "The remaining notes are on the crystal's structure and ground state.", "In our tests on five chlorides and bromides, the gap in r²SCAN with a U was up to 1.5 eV too narrow. We have tested no fluoride, whose gap may be several eV too narrow.", "r²SCAN+U can choose the wrong magnetic order, or give one to a crystal that really has none.", "With a U, an order of the d orbitals can distort a crystal far more than it really does."], "values": {"infrared_active_lines": 12, "strongest_line_cm-1": 369, "its_intensity_km_per_mol": 268, "total_intensity_km_per_mol": 1274, "highest_polar_longitudinal_frequency_cm-1": 513, "lines": [{"frequency_cm-1": 105, "symmetry": "Bg", "relative_intensity": null, "raman_active": true, "kinetic_energy": "K 99%"}, {"frequency_cm-1": 108, "symmetry": "Ag", "relative_intensity": null, "raman_active": true, "kinetic_energy": "K 99%"}, {"frequency_cm-1": 117, "symmetry": "Au (∥ b)", "relative_intensity": 39, "raman_active": false, "kinetic_energy": "K 60%, F 26%"}, {"frequency_cm-1": 119, "symmetry": "Bu (⊥ b)", "relative_intensity": 46, "raman_active": false, "kinetic_energy": "K 53%, F 39%"}, {"frequency_cm-1": 149, "symmetry": "Bg", "relative_intensity": null, "raman_active": true, "kinetic_energy": "F 99%"}, {"frequency_cm-1": 149, "symmetry": "Ag", "relative_intensity": null, "raman_active": true, "kinetic_energy": "F 99%"}, {"frequency_cm-1": 154, "symmetry": "Bu (⊥ b)", "relative_intensity": 1, "raman_active": false, "kinetic_energy": "F 71%, Co 18%"}, {"frequency_cm-1": 167, "symmetry": "Au (∥ b)", "relative_intensity": 0, "raman_active": false, "kinetic_energy": "F 91%"}, {"frequency_cm-1": 169, "symmetry": "Bu (⊥ b)", "relative_intensity": 36, "raman_active": false, "kinetic_energy": "K 62%, F 21%, Co 17%"}, {"frequency_cm-1": 183, "symmetry": "Ag", "relative_intensity": null, "raman_active": true, "kinetic_energy": "K 99%"}, {"frequency_cm-1": 192, "symmetry": "Au (∥ b)", "relative_intensity": 5, "raman_active": false, "kinetic_energy": "F 93%"}, {"frequency_cm-1": 214, "symmetry": "Bu (⊥ b)", "relative_intensity": 50, "raman_active": false, "kinetic_energy": "F 68%, Co 31%"}, {"frequency_cm-1": 227, "symmetry": "Au (∥ b)", "relative_intensity": 42, "raman_active": false, "kinetic_energy": "F 72%, Co 28%"}, {"frequency_cm-1": 266, "symmetry": "Bu (⊥ b)", "relative_intensity": 17, "raman_active": false, "kinetic_energy": "F 73%, Co 27%"}, {"frequency_cm-1": 367, "symmetry": "Ag", "relative_intensity": null, "raman_active": true, "kinetic_energy": "F 99%", "motion": "stretches Co–F"}, {"frequency_cm-1": 369, "symmetry": "Bu (⊥ b)", "relative_intensity": 100, "raman_active": false, "kinetic_energy": "F 72%, Co 28%", "motion": "stretches Co–F"}, {"frequency_cm-1": 449, "symmetry": "Bu (⊥ b)", "relative_intensity": 67, "raman_active": false, "kinetic_energy": "F 84%, Co 16%", "motion": "stretches Co–F"}, {"frequency_cm-1": 456, "symmetry": "Au (∥ b)", "relative_intensity": 71, "raman_active": false, "kinetic_energy": "F 82%, Co 18%", "motion": "stretches Co–F"}]}, "structure": {"cell": {"a": 5.738, "b": 5.749, "c": 7.132, "beta": 113.69}, "sites": [["K", "4i", 0.3528, 0, 0.7103], ["Co", "2a", 0, 0, 0], ["F", "4e", 0.25, 0.25, 0], ["F", "4i", 0.1527, 0, 0.3111]], "relaxed_in": "r²SCAN+U (U = 2.3 eV on Co)", "starting_structure": "a calculated one from the Materials Project"}, "ground_state": {"method": "r²SCAN+U", "program": "dft", "energy_above_hull_meV_per_atom": 0, "magnetic_order": "antiferromagnetic"}, "notes_on_the_results": {"notes": ["The Born charges, as means over directions and each element's atoms, are 1.17 for K, 2.12 for Co and −1.12 for F. A line's dipole needn't follow from the mean Born charges, since their principal values run from −1.75 to −0.76 for F.", "The remaining notes are on the crystal's structure and ground state.", "The crystal's structure is within 0.1 Å of space group I4/mmm.", "The crystal's relaxation began in space group I4/mmm with 7 atoms in the primitive cell, and didn't keep that symmetry."]}, "run_times": {"this_property": ["r²SCAN+U finite-difference Γ-point phonons with their ground state (14 atoms, 48 k-points, spin-polarised): 2.6 min on 16 vCPUs (AMD EPYC).", "r²SCAN+U single point with Berry-phase polarisation, 6 runs (14 atoms, 4×4×4 k-mesh, spin-polarised): 22 to 40 s each on 4 vCPUs (AMD EPYC), summing to 3.4 min.", "r²SCAN+U single point with Berry-phase polarisation, 8 runs (14 atoms, 4×4×4 k-mesh, spin-polarised): 14 to 19 s each on 16 vCPUs (AMD EPYC), summing to 2.2 min.", "HSE06 single point (14 atoms, 15 k-points, spin-polarised): 90 s on 16 vCPUs (AMD EPYC).", "HSE06 DFPT permittivity and Born charges with their ground state (14 atoms, 15 k-points, further k-points of its own for the field's response, spin-polarised): 98 s on 16 vCPUs (AMD EPYC).", "Together these used 2.4 vCPU-hours."]}}